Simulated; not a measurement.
{"film": "amorphous Ga–Zn oxide (Ga:Zn = 1:5)", "defect": "an oxygen vacancy", "method": "Plane-wave PAW DFT in VASP 6.6.1, with the potentials In_d, Ga_d_GW, Zn, O and H, at 450 eV, in a periodic amorphous cell of about 72 metal atoms, made self-consistent at the one k-point (¼, ¼, ¼). Each run begins with a rough one in PBEsol, which in a charged cell gives a BRMIX warning, as it starts from neutral atoms. Every run is a single point at a structure that r²SCAN relaxed in our DFT code, in a cell that a learned potential had quenched. A defect's structure is a minimum from a search about one site. It needn't be the lowest there, nor its charge the stable one. The cell has one defect for about 100 O, and a uniform background cancels any charge. Its O are matched to the perfect film's by the least movement, which also names any vacant site, and a distance from the defect is from the nearest of that site and its H. The O K edge is the absorption of X-rays by one O's 1s electron, in the dipole approximation, as the mean of three polarisations. The cell is made self-consistent, without spin, with a whole 1s electron or half of one taken from that O and from the cell, in the meta-GGA r²SCAN or LAK. With that density held, the empty levels are found at four special k-points. A line's energy is its level, plus the cost in total energy of the whole hole in the same functional, plus one constant for each method, which puts crystalline ZnO's highest peak at 537.6 eV, the median of seven published spectra, which span 1.1 eV. Lines are Gaussians, 1 eV wide at half height, and there are no vibrations or excitations of a second electron. Everything is for 528 to 548 eV. The edge is where the cross-section first reaches 0.25 Mb, the mean energy is weighted by it, and a peak is a maximum that stands out by 3% of the highest. An initial-state shift is the depth of r²SCAN's 1s level with no hole, less the mean in the perfect cell. For that, the levels of the half of the atoms that lie furthest from the defect are aligned with the perfect cell's. The O is the hydroxyl's, or at a vacancy the one within 4 Å whose level the vacancy changes most, up or down. It's compared with the O at the same site of the perfect film. A film's spectrum would be the mean over all its O. The initial-state shifts aren't corrected for the charged defect's periodic images or background. In, Ga and Zn count as bonded to O within 2.65, 2.35 and 2.5 Å, and to H within 2.45, 2.2 and 2.25, and H to O within 1.3.", "film's_making": "The film is modelled by 7 cubic, periodic and stoichiometric cells of 150 atoms, with no surface and no hydrogen of their own. A learned potential cooled each from a melt, at 30 K/ps from 1,900 to 700 K, at no pressure. Most compositions were cooled more slowly, but those like this one then tend to crystallise. 1 more of this film's cells was dropped for beginning to crystallise. r²SCAN relaxed the cells to zero pressure, though a cube keeps a shear stress of about 1 GPa, and aged them: it put a vacancy (neutral, and +2) or a proton at each O, or a hydride beside each metal atom, relaxed, undid that and relaxed again, and kept any form that was over 0.04 eV lower with no O–O or metal–metal bond. A wider search can still find lower ones. A sputtered or ALD film isn't made so, and its structure may differ.", "known_errors": "At three sites in r²SCAN with a whole hole, a 3×3×3 mesh in place of the four k-points changed the cross-section by 1% on average, and moved the edge and peaks by at most 0.1 eV, though a faint peak can come or go. No larger cell was tried, and no second code has repeated a spectrum.", "lab_check": "Six measured peaks of crystalline β-Ga₂O₃, In₂O₃ and Mg(OH)₂ were compared with our nearest ones. On the scale that we had fixed beforehand, from the highest peaks of ZnO and MgO, r²SCAN's with a whole hole were 1.0 eV off on average, or 30% of the peaks' spacing, which misses our bar of 15%. That matched different peaks of MgO, so after seeing the spectra we set the scale here on ZnO alone. On it the miss is 0.5 eV (15%) with a whole hole in either functional, which is no fresh test. Half a hole does as well on the oxides, but gives no separate first peak in the hydroxide. The heights weren't checked, and we found no measured spectrum of a film like these or of a defect.", "series": "O K edges: oxygen vacancies in amorphous Ga–Zn oxide (Ga:Zn = 1:5)", "cell": {"name": "cell 4, site 130", "atoms_with_no_defect": "Ga12 Zn60 O78", "side_Å": 12.46, "film's_density_g/cm³": 5.27}, "charge": "+2", "metals_about_the_vacant_site_in_the_perfect_film": "GaZn3", "atoms_within_4_Å_of_the_defect_or_described_below,_by_their_numbers_in_this_cell,_xyz_in_Å": "the vacant site: 0.00 0.00 0.00; Ga 6: -0.86 -1.74 0.55; Zn 18: 0.54 -0.33 -1.96; O 131: -0.29 -1.78 -1.28; O 81: 0.70 -1.75 1.50; Zn 52: 2.37 -0.90 0.42; O 114: -1.89 -0.74 1.69; O 106: 2.35 0.30 -1.20; Zn 70: -0.41 2.61 0.62; O 134: -2.22 2.20 -0.01; O 100: 0.48 1.30 -2.82; Ga 8: 1.76 2.12 -1.72; O 109: 1.26 3.00 -0.22; O 82: -0.40 2.12 2.48; O 74: 2.72 -0.26 2.19; Zn 17: -3.42 0.16 1.11; O 87: 2.37 -2.84 -0.31; O 119: -2.03 -3.13 0.37; Ga 11: 1.58 -1.42 3.18; Zn 56: 1.03 -3.33 -1.69", "O": "atom 131", "is": "the most changed O within 4 Å", "neighbours_(and_how_many_O_each_metal_has)": "Zn at 1.80 Å (3 O), Ga at 1.91 Å (4 O), Zn at 2.08 Å (4 O)", "from_the_defect_Å": 2.21, "in_the_perfect_film": "Zn at 1.84 Å (4 O), Zn at 1.92 Å (4 O), Zn at 1.92 Å (4 O)", "moved_from_there_Å": 1.12, "initial-state_shift_in_r²SCAN_eV": 0.87, "of_which_the_change_from_the_perfect_film_eV": 1.06, "absorption_in_the_perfect_film": {"cross-section_in_Mb_at_every_0.5_eV_from_528_eV": {"r²SCAN, whole hole": "0.00 0.00 0.00 0.00 0.00 0.02 0.08 0.18 0.35 0.57 0.69 0.79 0.84 0.79 0.83 0.90 0.86 0.81 0.78 0.77 0.79 0.73 0.61 0.50 0.40 0.35 0.36 0.37 0.41 0.49 0.52 0.49 0.42 0.36 0.35 0.37 0.37 0.41 0.43 0.42 0.38", "r²SCAN, half a hole": "0.00 0.00 0.00 0.00 0.01 0.04 0.10 0.21 0.37 0.50 0.64 0.81 0.83 0.75 0.80 0.92 0.97 0.99 0.96 0.98 1.00 0.93 0.82 0.65 0.52 0.48 0.44 0.45 0.53 0.60 0.62 0.55 0.46 0.44 0.44 0.43 0.45 0.49 0.49 0.45 0.41", "LAK, whole hole": "0.00 0.00 0.00 0.00 0.01 0.04 0.12 0.24 0.46 0.63 0.68 0.74 0.72 0.73 0.83 0.88 0.84 0.77 0.75 0.76 0.77 0.68 0.56 0.47 0.38 0.34 0.35 0.36 0.41 0.47 0.49 0.46 0.39 0.35 0.36 0.38 0.38 0.40 0.42 0.40 0.36"}, "peaks_in_eV_(and_Mb)": {"r²SCAN, whole hole": "533.9 (0.84), 535.5 (0.90), 543.0 (0.52), 547.0 (0.43)", "r²SCAN, half a hole": "533.8 (0.85), 536.4 (0.99), 537.8 (1.01), 542.8 (0.63), 546.7 (0.50)", "LAK, whole hole": "533.6 (0.75), 535.5 (0.88), 542.9 (0.49), 547.0 (0.42)"}, "edge_eV": {"r²SCAN, whole hole": 531.75, "r²SCAN, half a hole": 531.62, "LAK, whole hole": 531.52}, "mean_energy_eV": {"r²SCAN, whole hole": 538.66, "r²SCAN, half a hole": 538.89, "LAK, whole hole": 538.56}}, "absorption_with_the_defect": {"cross-section_in_Mb_at_every_0.5_eV_from_528_eV": {"r²SCAN, whole hole": "0.00 0.00 0.00 0.00 0.00 0.02 0.12 0.26 0.38 0.79 1.06 0.94 0.80 0.79 0.88 0.94 0.83 0.63 0.53 0.49 0.49 0.50 0.49 0.46 0.45 0.41 0.37 0.37 0.43 0.48 0.50 0.50 0.47 0.42 0.39 0.43 0.52 0.60 0.64 0.58 0.46", "r²SCAN, half a hole": "0.00 0.00 0.00 0.00 0.00 0.03 0.12 0.25 0.44 0.73 0.95 0.95 0.85 0.87 1.01 1.14 1.06 0.86 0.72 0.66 0.63 0.61 0.59 0.59 0.56 0.47 0.43 0.47 0.50 0.53 0.57 0.57 0.53 0.45 0.43 0.50 0.60 0.71 0.71 0.61 0.53", "LAK, whole hole": "0.00 0.00 0.00 0.00 0.00 0.05 0.19 0.28 0.52 0.97 0.98 0.77 0.68 0.72 0.85 0.90 0.78 0.62 0.53 0.48 0.47 0.48 0.47 0.44 0.42 0.39 0.36 0.37 0.42 0.46 0.47 0.49 0.47 0.44 0.41 0.45 0.52 0.57 0.60 0.53 0.43"}, "peaks_in_eV_(and_Mb)": {"r²SCAN, whole hole": "533.0 (1.06), 535.4 (0.94), 543.4 (0.50), 547.0 (0.64)", "r²SCAN, half a hole": "533.2 (0.98), 535.6 (1.14), 543.3 (0.58), 546.7 (0.72)", "LAK, whole hole": "532.7 (1.04), 535.4 (0.91), 543.5 (0.49), 546.9 (0.60)"}, "edge_eV": {"r²SCAN, whole hole": 531.45, "r²SCAN, half a hole": 531.5, "LAK, whole hole": 531.26}, "mean_energy_eV": {"r²SCAN, whole hole": 538.85, "r²SCAN, half a hole": 538.96, "LAK, whole hole": 538.76}}, "change_from_the_perfect_film_eV": {"edge": {"r²SCAN, whole hole": -0.3, "r²SCAN, half a hole": -0.12, "LAK, whole hole": -0.26}, "mean energy": {"r²SCAN, whole hole": 0.19, "r²SCAN, half a hole": 0.06, "LAK, whole hole": 0.2}}, "run_times": ["r²SCAN ground state, with core levels and field gradients, in VASP, 2 runs (149 to 150 atoms): 446 to 489 s each on 16 vCPUs (AMD EPYC, Intel Xeon).", "r²SCAN single point with a core hole, and its absorption at that density, in VASP, 2 runs (149 to 150 atoms): 1,527 to 1,624 s each on 16 vCPUs (AMD EPYC).", "r²SCAN single point with half a core hole, and its absorption at that density, in VASP, 2 runs (149 to 150 atoms): 1,802 to 1,807 s each on 16 vCPUs (AMD EPYC).", "LAK single point with a core hole, and its absorption at that density, in VASP, 2 runs (149 to 150 atoms): 1,133 to 1,163 s each on 16 vCPUs (Intel Xeon).", "LAK ground state, with core levels and field gradients, in VASP, 2 runs (149 to 150 atoms): 638 to 1,594 s each on 16 vCPUs (Intel Xeon)."]}